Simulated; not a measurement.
{"formula": "BiAlOsO6", "space_group": "P312", "property": "band gap", "method": {"name": "HSE06, without phonons or spin–orbit coupling", "program": "dft", "known_error": "In our one test on a magnet of a 4d or 5d metal HSE06's gap was about 2 eV wider than the measured one, and in 44 magnetic insulators of 3d metals it missed by 0.7 eV on average."}, "notes": ["Whether the gap is direct is judged in the zone of the magnetic cell, which is twice as large as the crystal's primitive cell and folds its bands.", "Spin–orbit coupling, which is left out, may narrow or close this gap.", "In our tests on 266 insulators with bismuth, it took 0.45 eV off the gap in the median, and up to 1.7.", "HSE06 with spin–orbit coupling isn't set up here for magnets.", "An atomic sphere holds only a third to three quarters of a 4d or 5d ion's spin.", "The remaining notes are on the crystal's structure and ground state.", "Without a U, r²SCAN can turn an insulating oxide or halide with moments into a metal.", "The magnetic orders were compared without spin–orbit coupling, which is strong on Os, and can change which is lowest.", "r²SCAN can give a metal moments that are too large, or that the real one lacks, and can choose the wrong order."], "caution": "Some of these results are doubtful; see the notes after them.", "structure": {"cell": {"a": 5.059, "c": 4.92}, "sites": [["Bi", "1a", 0, 0, 0], ["Al", "1d", "1/3", "2/3", 0.5], ["Os", "1f", "2/3", "1/3", 0.5], ["O", "6l", 0.0031, 0.3753, 0.2872]], "relaxed_in": "r²SCAN", "starting_structure": "a calculated one from the Alexandria database"}, "values": {"band_gap_eV": 0.68, "gap_type": "indirect", "least_direct_gap_eV": 0.91, "band_gap_with_spin_orbit_eV": null, "sizes_of_the_largest_moments_within_atomic_spheres_μB": {"Os": 0.89}}, "ground_state": {"method": "r²SCAN", "program": "dft", "energy_above_hull_meV_per_atom": 32, "band_gap_eV": 0.0, "band_gap_with_spin_orbit_eV": 0.0, "magnetic_order": "antiferromagnetic", "kind_of_order_is_decided_in_this_method": false}, "notes_on_the_results": {"notes": ["HSE06 can hold up moments and open a false gap in a compound of a 4d or 5d metal that is really a metal, as many ruthenates and molybdates are.", "The structure was relaxed as a metal's, since r²SCAN leaves it no gap.", "The remaining notes are on the crystal's structure and ground state.", "The magnetic order is undecided, since the states that were compared may fill their orbitals differently.", "In its magnetic order, a distortion strains the crystal by up to 0.8% and shifts atoms by up to 0.06 Å, which is averaged out in the structure that is given."]}, "run_times": {"this_property": ["HSE06 single point with band energies, 5 runs (18 atoms, 81 k-points, spin-polarised): from 1.7 min to 3.9 min (both of those: bands at 10 k-points) on 16 vCPUs (Intel Xeon), summing to 14 min.", "PBEsol+U single point, 6 runs (18 atoms, 12 k-points, spin-polarised): 8 to 11 s each on 4 vCPUs (Intel Xeon), summing to 58 s.", "PBEsol+U search for the lowest filling of the orbitals (18 atoms, 12 k-points, spin-polarised, light settings): 42 s on 4 vCPUs (Intel Xeon).", "Together these used 3.8 vCPU-hours."]}}